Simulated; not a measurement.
{"material": "amorphous Hf₇₁Al₁₉Zr₁₀ oxynitride with 26% N", "nominal_atomic_percent": {"Al": 7.07, "Hf": 26.43, "N": 16.32, "O": 46.45, "Zr": 3.72}, "how_its_cells_were_made": "The learned potential PET-MAD-S 1.6 cooled 6 melts of about 101 atoms (starting temperature 4300 to 4500 K) at 95 to 99 K/ps, with its pressure corrected to DFT's, to 45% of their starting temperature, and then to 300 K in a few ps. VASP, in r²SCAN+rVV10 without spin, then relaxed each glass's atoms and volume at 0 K. Springs kept the hot anions from pairing. So fast a quench leaves more disorder than a real glass has, and the composition may really crystallise or unmix.", "cell": "Number 1 of 6. One cell's values scatter about the glass's.", "atoms_in_the_cell": {"Al": 7, "Hf": 27, "N": 17, "O": 47, "Zr": 4}, "structure": {"method": "A learned potential's quench, last relaxed in r²SCAN+rVV10 by our DFT code.", "cubic_cell_side_angstrom": 10.832, "positions_angstrom": {"Al": [[2.31, 10.46, 0.66], [9.97, 5.27, 0.88], [7.51, 0.9, 2.81], [10.65, 8.54, 0.82], [0.71, 5.08, 3.39], [6.5, 7.01, 5.68], [2.15, 3.86, 7.47]], "Hf": [[9.99, 3.67, 8.82], [4.8, 3.7, 10.28], [7.09, 4.61, 3.01], [4.39, 0.08, 3.27], [10.01, 2.37, 2.83], [1.46, 6.39, 6.23], [4.07, 6.14, 8.17], [4.11, 1.04, 7.27], [2.23, 5.96, 0.5], [7.05, 5.72, 0.02], [10.81, 10.26, 3.99], [9.2, 7.38, 3.89], [7.54, 9.04, 0.84], [6.41, 9.28, 7.99], [1.73, 8.8, 8.76], [9.25, 4.74, 5.91], [7.86, 2.54, 0.4], [9.44, 9.9, 6.8], [2.23, 8.11, 3.0], [10.46, 0.34, 10.35], [1.91, 2.84, 10.36], [1.05, 0.8, 7.47], [3.39, 9.09, 5.82], [5.45, 7.83, 2.75], [5.29, 0.49, 10.57], [9.51, 7.23, 8.9], [7.26, 1.77, 7.96]], "N": [[9.34, 9.76, 0.44], [3.04, 5.16, 6.56], [2.42, 2.24, 6.64], [5.67, 0.31, 8.39], [2.66, 10.33, 7.63], [3.62, 7.28, 1.65], [8.51, 5.79, 2.11], [0.6, 2.21, 8.91], [2.85, 7.13, 9.78], [10.73, 10.2, 8.42], [1.1, 9.38, 10.7], [10.69, 6.0, 4.76], [3.15, 4.11, 0.8], [7.49, 4.13, 5.04], [9.65, 8.99, 5.04], [5.56, 5.37, 9.52], [6.19, 4.06, 1.09]], "O": [[1.24, 6.37, 2.25], [7.59, 8.44, 2.81], [0.4, 7.51, 7.82], [1.79, 9.64, 4.72], [6.03, 6.41, 4.04], [8.08, 7.42, 10.3], [2.86, 7.71, 7.22], [8.34, 8.49, 7.84], [4.3, 0.08, 5.55], [5.41, 9.65, 1.68], [9.79, 1.92, 0.85], [3.01, 4.23, 9.01], [4.23, 8.9, 3.91], [5.59, 2.64, 7.03], [5.13, 4.01, 3.76], [2.52, 7.23, 4.75], [5.11, 7.92, 8.66], [8.23, 6.66, 5.5], [5.73, 5.87, 6.77], [9.12, 5.56, 8.03], [3.74, 1.89, 9.67], [7.16, 0.66, 1.03], [0.45, 4.48, 7.27], [8.76, 3.13, 7.29], [2.63, 10.05, 2.29], [2.16, 4.05, 3.64], [7.95, 2.69, 2.58], [0.57, 4.52, 10.46], [1.45, 1.14, 0.47], [5.78, 8.55, 6.17], [6.11, 7.27, 0.89], [10.49, 3.31, 4.66], [8.77, 4.39, 10.52], [10.76, 0.56, 5.84], [3.3, 1.74, 3.79], [0.08, 8.62, 2.62], [0.77, 1.27, 3.29], [10.55, 6.88, 0.06], [7.82, 0.14, 6.97], [6.33, 2.32, 9.86], [3.69, 10.05, 10.45], [10.69, 4.18, 2.12], [9.13, 0.5, 3.29], [6.15, 0.72, 3.76], [8.74, 1.75, 9.45], [4.44, 1.44, 1.47], [6.31, 9.52, 10.14]], "Zr": [[3.88, 3.2, 2.49], [4.49, 8.16, 10.66], [5.59, 4.17, 5.71], [1.62, 2.43, 4.73]]}}, "density": {"method": "The volume that VASP's r²SCAN+rVV10 gave after the learned potential's quench.", "known_error": "It was 4% from the measured density (root mean square) in 45 oxide glasses and dense films.", "g_per_cm3": 8.31}, "thermal_conductivity": {"method": "Calculated by the harmonic theory of Allen and Feldman, in r²SCAN+rVV10 without spin, by our plane-wave PAW DFT code. That relaxed the cell's atoms again at its volume, to 0.003 eV/Å, and found its force constants by perturbation theory, at 500 eV and Γ. They were interpolated to 4×4×4 wavevectors, with the long-ranged forces of the Born charges. A mode's diffusivity sums its couplings to the others by the heat flux, and we gave that sum's delta function a Gaussian's standard deviation of 1.2 meV, which is four spacings of the lower half of the modes. The modes have Bose–Einstein statistics, and the structure is frozen at every temperature. Anharmonicity, the long free paths of sound waves, any electrons' heat and a film's interfaces are left out.", "known_error": "It usually reads low, and it failed its check on films. For about 55 bulk oxide glasses at room temperature, it gave a median 0.8 of the measured value, and 0.65 to 1.1 for eight in ten. About a quarter of those were measured as diffusivities, which we multiplied by our own heat capacities. For 19 oxide and nitride films the median was 0.8 too, but that range was 0.5 to 1.6, and it predicted the changes between one laboratory's films no better than assuming none. In–Zn and In–Ga–Zn oxides read 0.45 to 0.75, and no oxide of Hf or Zr could be checked. Other temperatures are nearly unchecked, and the cold values can be much lower still, as Si₃N₄'s was at 100 K.", "cautions": ["Some of these results are doubtful; see the notes after them."], "at_300_k_w_per_m_k": 0.817, "along_x_y_and_z_at_300_k_w_per_m_k": [0.827, 0.841, 0.783], "by_temperature_w_per_m_k": {"100 K": 0.4, "150 K": 0.549, "200 K": 0.666, "250 K": 0.753, "300 K": 0.817, "400 K": 0.899, "500 K": 0.946, "600 K": 0.974}, "notes_on_the_results": {"cautions": ["In this cell, the Bragg reflections are near or over our limit for a glass, so there may be some crystalline order."]}}, "dielectric_response": {"method": "Perturbation theory in r²SCAN+rVV10 by our DFT code, on a shifted 2×2×2 mesh, with the ions' part from the harmonic modes at Γ. One soft mode can dominate that part in a cell.", "known_error": "These weren't themselves checked against measurements. In 356 oxide cells both constants were a median 2% above those of a method in VASP, whose static constant erred by about 25% against measured oxides. That one was 1.6 to 1.8 times too high for five of nine films with much La or Zr, and only 0.4 to 0.6 of the four highest measured constants, those of Nb₂O₅, SrTa₂O₆, LaLuO₃ and a bismuth borate.", "electronic_dielectric_constant": 4.96, "static_dielectric_constant": 24.0, "mean_born_charges_e": {"Al": 2.9, "Hf": 4.89, "N": -3.17, "O": -2.51, "Zr": 4.94}}, "run_times": ["r²SCAN+rVV10 relaxation, perturbation theory with a field and Allen–Feldman sums in our DFT code (102 atoms): 825 s on 16 vCPUs (AMD EPYC)."]}